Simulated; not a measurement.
{"formula": "PdGaSn", "space_group": "F-43m", "property": "optical response and colour of a metal", "method": {"name": "r²SCAN", "program": "dft", "known_error": "In our tests on 21 metals, its reflectance near 633 nm missed the measured one by 4 percentage points in the median, but by 19 to 28 in copper, TiN and AuAl₂, and in an earlier test by 38 in VN."}, "notes": ["The spectrum is that of independent particles, without local fields or spin–orbit coupling. The free electrons' damping isn't calculated, but taken as 0.1 eV. The transitions between bands are smeared by 0.1 eV, and their lifetimes, which would smooth peaks and dips, are left out.", "A reflectance is a flat surface's at normal incidence, and the colour is that of its mirror reflection in daylight. They and ε are means over polarisations. The film is free-standing and has that mean ε, and the sunlight is AM1.5G. The sphere is far smaller than the wavelength, and a value for a range is a mean over photon energy. The dip is the lowest clear local minimum from 390 to 750 nm, and its place is only rough.", "The lowest plasmon is taken as the first energy at which ε₁ rises through zero with an ε₂ under 2, or under 5 if that zero is sharp. The strongest peak of energy loss can lie far higher. Over 8 eV ε₁ often grazes zero, so the plasmon can be many eV wide, and another zero could have counted. Its energy hasn't been tested against measurement.", "The remaining notes are on the crystal's structure and ground state.", "r²SCAN puts grey tin, the reference for Sn, about 0.1 eV per atom too far below white tin, the metal (against the real difference in Mehl et al., arXiv:2010.07168). So a metal's formation energy can be about 0.1 eV too high for each Sn atom, as our fit to measured intermetallics also finds, with a wide scatter. That changes its energy above the hull only where elemental Sn is a competing phase."], "values": {"unscreened_plasma_energy_of_free_electrons_eV": 7.49, "lowest_plasmon_eV": 13.95, "interband_onset_eV": null, "reflectance_percent": {"450 nm": 75, "550 nm": 63, "633 nm": 55, "650 nm": 54}, "permittivity_at_633_nm": {"ε1": 1.8, "ε2": 24}, "dip_in_reflectance": {"wavelength_nm": 670, "reflectance_percent": 53}, "interband_ε2": {"0.5 eV": 23, "0.75 eV": 16, "1 eV": 15, "1.25 eV": 15, "1.5 eV": 15, "2 eV": 25, "3 eV": 8.6, "5 eV": 5.1}, "colour_CIELAB": {"L*": 83, "a*": -1, "b*": -9, "C*": 9}, "sunlight_absorbed_by_an_opaque_piece_percent": 30, "daylight_through_a_10_nm_film_percent": 15, "absorption_of_a_small_sphere_in_water_um2_per_um3": {"400 to 700 nm": 11, "700 to 1350 nm": 5.8}, "mean_interband_ε2_from_800_to_2500_nm": 16}, "structure": {"cell": {"a": 6.207}, "sites": [["Pd", "4a", 0, 0, 0], ["Ga", "4c", 0.25, 0.25, 0.25], ["Sn", "4d", 0.75, 0.75, 0.75]], "relaxed_in": "r²SCAN", "starting_structure": "a calculated one from the Open Quantum Materials Database"}, "ground_state": {"method": "r²SCAN", "program": "dft", "energy_above_hull_meV_per_atom": 48, "magnetic_order": "none"}, "notes_on_the_results": {"notes": ["The mean ε₁ first rises through zero at 1.82 eV, but with an ε₂ of 19 that is too damped to count as a plasmon. The lowest zero that is sharp, or has little loss, is the plasmon at 13.95 eV.", "Up to 8 eV, the mean ε₂ of the transitions between bands has local peaks of 28 at 2.2 eV and 6.7 at 6.6 eV. It is already over 1 at 0.3 eV, the lowest energy that is looked at, so no onset is given. A clear window, in which it stays under 1 just above the plasmon, is looked for only where the plasmon lies under 5 eV.", "Between 0.5 and 5 eV, a small sphere of it in water absorbs with its most prominent peak at 1.72 eV, where its cross-section for each volume is 10 μm² per μm³ and ε is −2.8 + 18i. By 5 eV that cross-section has risen further, to 90. The sphere's plasmon needs ε₁ near −3.5 and a small ε₂."]}, "run_times": {"this_property": ["r²SCAN single point with independent-particle optics (3 atoms, 1,024 k-points, 47 bands, k·p interpolation between the k-points): 24 s on 4 vCPUs (AMD EPYC)."]}}